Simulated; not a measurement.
{"formula": "P2Te2O9", "space_group": "Cc", "property": "dielectric response", "method": {"name": "r²SCAN perturbation theory, at 0 K", "program": "dft", "known_error": "In our tests against measurements, in r²SCAN, electronic permittivities of main-group and closed-shell compounds were typically 4% too high (65 crystals), and static ones under 20 were 4% off (85, mostly measured at room temperature)."}, "notes": ["The indices and the reflectance, at normal incidence, hold well below the gap and above the vibrations, and the polarisability is by Clausius and Mossotti's relation. A single permittivity is a mean over directions, and the single index and the reflectance follow from the mean electronic permittivity. The principal indices are listed lowest first, and the birefringence is their spread.", "Tensors have x along a and y in the plane of a and b, and a Born tensor is that of the atom at its site's listed position, with a row for each direction of the field. An element's sites are numbered in the structure's order.", "The listed frequencies are harmonic, at Γ and transverse, with each degenerate set given once. Stability away from Γ wasn't calculated.", "The static permittivity is for a cell that keeps its shape, so it leaves out any part from a piezoelectric strain.", "The values leave out spin–orbit coupling.", "The remaining notes are on the crystal's structure and ground state.", "The gap in r²SCAN is typically 20 to 30% too narrow, by our tests.", "With spin–orbit coupling a gap in r²SCAN is usually too narrow, so it needn't be nearer the real one than the gap without."], "structure": {"cell": {"a": 5.373, "b": 13.675, "c": 9.606, "beta": 103.4}, "sites": [["P", "4a", 0, 0.0971, 0], ["P", "4a", 0.0588, 0.1832, 0.5913], ["Te", "4a", 0.0252, 0.4697, 0.0574], ["Te", "4a", 0.256, 0.2104, 0.2947], ["O", "4a", 0.0051, 0.2039, 0.9519], ["O", "4a", 0.0103, 0.1909, 0.4268], ["O", "4a", 0.0411, 0.2831, 0.6618], ["O", "4a", 0.0736, 0.0934, 0.1651], ["O", "4a", 0.1932, 0.0352, 0.9415], ["O", "4a", 0.2297, 0.4455, 0.4416], ["O", "4a", 0.3296, 0.1407, 0.6469], ["O", "4a", 0.3566, 0.3842, 0.1314], ["O", "4a", 0.4754, 0.1082, 0.3872]], "relaxed_in": "r²SCAN", "starting_structure": "a measured one from the Crystallography Open Database"}, "values": {"static_permittivity": 15.1, "electronic_permittivity": 3.65, "ionic_permittivity": 11.5, "refractive_index": 1.91, "principal_refractive_indices": [1.86, 1.901, 1.966], "birefringence": 0.106, "reflectance_below_the_gap": 0.098, "electronic_polarisability_Å3_per_formula_unit": 19.2, "static_permittivity_tensor": [[17.9, 0, -2.3], [0, 13.5, 0], [-2.3, 0, 13.9]], "electronic_permittivity_tensor": [[3.83, 0, -0.11], [0, 3.61, 0], [-0.11, 0, 3.49]], "born_charges_e": [{"site": "P1", "mean": 4.35, "tensor": [[4.63, -0.86, 0.62], [0.32, 4.66, 1.67], [-0.13, -1.28, 3.77]]}, {"site": "P2", "mean": 4.08, "tensor": [[4.85, -0.72, -1.5], [-0.37, 3.56, -0.56], [-0.21, 1.08, 3.84]]}, {"site": "Te1", "mean": 5.13, "tensor": [[6.38, 0.28, 0.29], [-0.23, 5.4, -0.78], [-0.02, -0.27, 3.62]]}, {"site": "Te2", "mean": 5.33, "tensor": [[4.79, 0.79, -0.66], [1.05, 4.89, 0.4], [-0.51, 0.42, 6.31]]}, {"site": "O1", "mean": -2.2, "tensor": [[-1.31, 0.58, -0.62], [0.42, -3.09, 1.05], [-0.54, 1.55, -2.19]]}, {"site": "O2", "mean": -2.01, "tensor": [[-2.03, -0.15, 1.86], [-0.12, -0.92, 0.56], [1.03, 0.3, -3.09]]}, {"site": "O3", "mean": -2.13, "tensor": [[-2.45, 0.77, 1.2], [0.55, -2.03, -0.55], [1.14, -1.07, -1.91]]}, {"site": "O4", "mean": -2.12, "tensor": [[-1.2, -0.34, -0.77], [-0.36, -2.07, -1.37], [-0.42, -0.91, -3.08]]}, {"site": "O5", "mean": -2.06, "tensor": [[-2.95, 1.42, -0.42], [1.54, -2.01, -0.05], [-0.15, 0.18, -1.2]]}, {"site": "O6", "mean": -2.17, "tensor": [[-3.17, 1.21, 0.2], [1.6, -1.97, -0.11], [0.12, -0.26, -1.37]]}, {"site": "O7", "mean": -2.08, "tensor": [[-3.04, 1.39, -0.04], [1.09, -2.01, -0.01], [0.19, -0.51, -1.2]]}, {"site": "O8", "mean": -2.28, "tensor": [[-3.33, 1.61, 0.29], [1.17, -2.22, 0.07], [-0.15, 0.41, -1.29]]}, {"site": "O9", "mean": -1.85, "tensor": [[-1.17, 0.47, -0.43], [0.42, -2.19, 1.21], [-0.34, 1.2, -2.2]]}], "infrared_active_frequencies_cm-1": [61, 70, 80, 86, 100, 104, 107, 119, 123, 132, 147, 153, 171, 175, 177, 184, 186, 193, 195, 197, 213, 216, 227, 237, 237, 238, 257, 272, 285, 294, 313, 324, 332, 346, 356, 365, 367, 393, 410, 411, 420, 441, 442, 457, 469, 517, 518, 536, 537, 563, 573, 580, 589, 590, 592, 610, 614, 751, 765, 944, 948, 953, 954, 957, 960, 971, 971, 981, 987, 991, 999, 1006, 1040, 1078, 1114], "permittivity_that_each_adds": [0.0, 0.35, 0.01, 0.08, 0.01, 0.0, 0.49, 0.12, 0.14, 0.02, 0.2, 0.0, 0.11, 0.06, 1.28, 0.27, 0.79, 0.04, 0.63, 0.2, 0.81, 1.55, 0.07, 1.13, 0.11, 0.22, 0.15, 0.64, 0.07, 0.01, 0.03, 0.12, 0.01, 0.08, 0.04, 0.02, 0.02, 0.11, 0.0, 0.04, 0.0, 0.0, 0.07, 0.01, 0.01, 0.04, 0.01, 0.0, 0.0, 0.03, 0.04, 0.0, 0.0, 0.06, 0.01, 0.0, 0.08, 0.08, 0.08, 0.09, 0.06, 0.16, 0.04, 0.0, 0.18, 0.05, 0.16, 0.08, 0.05, 0.0, 0.05, 0.0, 0.01, 0.0, 0.01], "other_optical_frequencies_cm-1": [], "highest_polar_longitudinal_frequency_cm-1": 1138}, "measured": ["The measured birefringence is 0.1061, for light of 1,013.98 nm, from the refractive indices, on a single crystal (Dong et al., Crystal Growth & Design, 2018).", "Measured: size of the birefringence 0.1379 (at 404.66 nm, from measured refractive indices)."], "ground_state": {"method": "r²SCAN", "program": "dft", "energy_above_hull_meV_per_atom": 0, "magnetic_order": "none"}, "notes_on_the_results": {"notes": ["Of the 11.5 that the ions add to the mean permittivity, 1.55 comes from the vibration at 216 cm⁻¹ (kinetic energy 64% O, 23% Te and 13% P), 1.28 from that at 177 cm⁻¹ (48% O, 39% Te and 13% P) and 1.13 from that at 237 cm⁻¹ (68% O and 23% Te). The lowest vibration that adds 0.1 or more is at 70 cm⁻¹ (45% Te, 44% O and 11% P), and adds 0.35. The polar vibrations' mean frequency, weighted by what each adds and taken over inverse squares, is 180 cm⁻¹.", "The lowest optical vibration's kinetic energy is 49% Te, 34% O and 16% P, and the highest one's 59% O and 40% P."]}, "run_times": {"this_property": ["r²SCAN DFPT Γ-point phonons, permittivity and Born charges with their ground state (26 atoms, 30 k-points, further k-points of its own for the field's response): 74 s on 16 vCPUs (AMD EPYC)."]}}